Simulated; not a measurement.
{"formula": "SrAl2Sn2", "space_group": "I4/mmm", "property": "electric field gradients and quadrupole couplings", "method": {"name": "r²SCAN", "program": "dft", "known_error": "In our tests on 74 crystals, 83 quadrupole couplings of various elements lay typically 10% from the measured ones, and within 25% four times in five, though small ones can be far off."}, "notes": ["The gradients are for atoms at rest. Vzz is the tensor's principal value of largest size. A coupling is the size of eQVzz/h, for the isotope's tabulated quadrupole moment Q (Stone, IAEA, INDC(NDS)-0833, 2021).", "Spin–orbit coupling is left out, which can move the gradients at and beside Sn. In our tests it moved some heavy elements' by next to nothing, and Bi's in Bi₂Se₃ by over half."], "caution": "Some of these results are doubtful; see the notes after them.", "structure": {"cell": {"a": 5.031, "c": 10.449}, "sites": [["Sr", "2a", 0, 0, 0], ["Al", "4e", 0, 0, 0.3765], ["Sn", "4d", 0, 0.5, 0.25]], "relaxed_in": "r²SCAN", "starting_structure": "a calculated one from the Alexandria database"}, "values": {"sites": {"Sr": {"Vzz_1e21_V_per_m2": -1.07, "asymmetry": 0.0, "isotope": "87Sr", "quadrupole_coupling_size_MHz": 7.88, "highest_NQR_line_MHz": 1.31}, "Al": {"Vzz_1e21_V_per_m2": -2.22, "asymmetry": 0.0, "Vzz_axis": "along c (towards a neighbouring Al)", "isotope": "27Al", "quadrupole_coupling_size_MHz": 7.87, "highest_NQR_line_MHz": 2.36}, "Sn": {"Vzz_1e21_V_per_m2": -14.7, "asymmetry": 0.0}}}, "ground_state": {"method": "r²SCAN", "program": "dft", "energy_above_hull_meV_per_atom": 93, "magnetic_order": "none"}, "notes_on_the_results": {"notes": ["By Löwdin's projections, Al's p orbital along the axis of Vzz holds 0.80 electrons, and the two across it 0.69 each on average. These counts move charge from anions to cations, so they compare only between sites with like neighbours, and to about 0.03 electron. In our tests an imbalance of under 0.2 electron followed the gradient poorly.", "At Sr and Sn, a coarser mesh of k-points may change the gradient by up to a quarter, or by 0.04 × 10²¹ V/m² where it is small.", "The remaining notes are on the crystal's structure and ground state.", "Another structure of this formula, one built by analogy with a form of SrAl₂Ge₂, in space group P-3m1, lies 47 meV per atom below the crystal."]}, "run_times": {"this_property": ["r²SCAN single point with electric field gradients, 2 runs (5 atoms): 12 s (1,600 k-points) and 29 s (3,200 k-points) on 4 vCPUs (Intel Xeon).", "r²SCAN single point (5 atoms, 800 k-points): 8 s on 4 vCPUs (Intel Xeon).", "Together these used 3.3 vCPU-minutes."]}}